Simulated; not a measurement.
{"formula": "Sr2DyCu2GaO7", "space_group": "Ima2", "property": "effective masses", "method": {"name": "r²SCAN without spin–orbit coupling or phonons, as the bare bands' conductivity masses, averaged over each edge's carriers at 300 K", "program": "Our DFT code and BoltzTraP2 26.3.1", "known_error": "We have no test on magnets, whose masses depend strongly on the functional."}, "notes": ["A carrier's mass is the harmonic mean over directions.", "The distance to the next band is the least at one k-point, among the states within 0.1 eV of the edge.", "Real 4f levels, which are left out, can lie within the gap, and then take the place of a band edge.", "The moments are held in their order, which a real crystal may have lost at 300 K. Another order, even of nearly the same energy, can halve or double a heavy mass.", "Values are capped at 50 mₑ. A heavier mass is only rough, and the interpolation's noise can make it far too light.", "Coordinates of k are in the reciprocal axes of the conventional cell.", "The remaining notes are on the crystal's structure and ground state.", "Dy is calculated as trivalent, with its 4f electrons held in the core, so their moment and levels are left out. Its PAW file is pslibrary's, regenerated with an added f projector that was set by agreement with VASP.", "A non-collinear magnetic order, of which none was calculated, may be lower.", "r²SCAN can choose the wrong magnetic order, or give one to a crystal that really has none."], "caution": "Some of these results are doubtful; see the notes after them.", "structure": {"cell": {"a": 22.895, "b": 5.457, "c": 5.366}, "sites": [["Sr", "8c", 0.1507, 0.0151, 0], ["Dy", "4a", 0, 0, 0.0025], ["Cu", "8c", 0.0709, 0.5007, 0.0029], ["Ga", "4b", 0.25, 0.5699, 0.9598], ["O", "4b", 0.25, 0.6165, 0.6093], ["O", "8c", 0.0618, 0.2462, 0.2494], ["O", "8c", 0.0641, 0.753, 0.7561], ["O", "8c", 0.176, 0.0411, 0.5239]], "relaxed_in": "r²SCAN", "starting_structure": "a calculated one from the Materials Project"}, "values": {"electron_mass_mₑ": 1.0, "electron_masses_by_direction_mₑ": {"along c": 0.7, "along b": 0.7, "along a": 44}, "electron_density_of_states_mass_mₑ": 2.1, "effective_density_of_conduction_states_at_300_K_per_cm3": 7.7e+19, "conduction_bottom_at": "zone-boundary point k = (0, 0.5, 0.5)", "distance_to_the_next_conduction_band_of_its_spin_eV": 0.0, "hole_mass_mₑ": 0.58, "hole_masses_by_direction_mₑ": {"along b": 0.32, "along c": 0.49, "along a": "over 50"}, "hole_density_of_states_mass_mₑ": 2.3, "effective_density_of_valence_states_at_300_K_per_cm3": 8.6e+19, "valence_top_at": "zone-boundary point k = (0.5, 0.5, 0)", "distance_to_the_next_valence_band_of_its_spin_eV": 0.0}, "ground_state": {"method": "r²SCAN", "program": "our DFT code", "energy_above_hull_meV_per_atom": 0, "magnetic_order_without_4f_moments": "antiferromagnetic"}, "notes_on_the_results": {"notes": ["Holes, whose edge lies at the zone-boundary point k = (0.5, 0.5, 0): 0.32 mₑ along b, 0.49 along c and over 780 along a, with a harmonic mean of 0.58. Their density-of-states mass, with all bands and valleys, is 2.28 mₑ. At the edge's own wavevector, the next band of its spin lies 0.02 eV lower. Among the states within 0.1 eV of the edge, that vertical distance falls to zero.", "The gap of these bands, 0.47 eV, is well under HSE06's, 2.79, but HSE06 can overstate the gaps of such compounds, so either may be the nearer.", "The remaining notes are on the crystal's structure and ground state.", "Without a U, the gap in r²SCAN of a compound with moments on an open d shell can be several times too narrow."]}, "run_times": {"this_property": ["Our DFT code, r²SCAN single point with band energies, 7 runs (26 atoms, 147 k-points, spin-polarised): from 58 s (bands at 1 k-point) to 5.2 min (bands at 262 k-points) on 16 vCPUs (AMD EPYC), summing to 20 min.", "BoltzTraP2, band interpolation and Boltzmann transport (26 atoms, 8 bands, 840 irreducible k-points): 24 s on 4 vCPUs (Intel Xeon).", "Together these used 5.3 vCPU-hours."]}}